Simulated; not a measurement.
{"formula": "BaSn2O2(OH)2", "space_group": "P2_1/m", "property": "point defect", "of": {"defect": "O vacancy", "site": ["O", "4f", 0.1466, 0.5013, 0.7247]}, "method": {"name": "HSE06 supercell at one k-point, with the atoms held where r²SCAN+rVV10 left them after a search in PBEsol, and corrected for its size", "program": "VASP 6.6.1, with our DFT code for the band gap and the permittivities, and pydefect 0.10.1 for the correction", "known_error": "Seven anion vacancies' levels were 0.5 eV from measured ones on average."}, "notes": ["Charges from +4 to 0 were calculated, in a supercell of 72 atoms whose images lie 10.3 Å apart. There, at one mean-value k-point, away from Γ, VASP relaxed 16 defect structures with PBEsol, and then, with r²SCAN+rVV10, the best at each charge that the defect held. A relaxation stops, often at its first step in the second functional, once it is predicted to gain under 4 meV more in the first or 8 meV in the second, and that gain is counted. One that runs out of steps may have up to 50 meV left. The size correction (after Kumagai and Oba) uses a static permittivity of 7.1 to 15.0 by axis. Of three sites it is on the one that is lowest at a charge of +2, by 0.50 and 1.36 eV in PBEsol. Its other charges were started only there, and on another site its levels may differ. Of the four sites that O has, only three were calculated.", "VASP then ran HSE06 on three of the defect's structures and on the perfect cell, with the atoms held. Those are the states that were stable in r²SCAN or might become so, and the hybrid hasn't tested any other charge. The valence-band top is the perfect cell's highest level, moved by r²SCAN's step from its k-point to the true top, and the gap of 2.7 eV is HSE06's by our DFT code. These values leave out spin–orbit coupling, which hardly changes the ground state's gap.", "The remaining notes are on the crystal's structure and ground state.", "The gap in r²SCAN+rVV10 is typically 20 to 30% too narrow, by our tests."], "caution": "Some of these results are doubtful; see the notes after them.", "structure": {"cell": {"a": 7.181, "b": 5.731, "c": 7.514, "beta": 108.46}, "sites": [["Ba", "2e", 0.191, 0.25, 0.4351], ["Sn", "2e", 0.0873, 0.25, 0.8927], ["Sn", "2e", 0.6475, 0.25, 0.1425], ["O", "2e", 0.5289, 0.25, 0.3593], ["O", "2e", 0.7942, 0.25, 0.7081], ["O", "4f", 0.1466, 0.5013, 0.7247], ["H", "2e", 0.6348, 0.25, 0.4805], ["H", "2e", 0.7042, 0.25, 0.7808]], "relaxed_in": "r²SCAN+rVV10", "starting_structure": "a measured one from the Crystallography Open Database"}, "values": {"host_band_gap_eV": 2.65, "stable_charges": [2, 1, 0], "further_charges_may_be_stable": true, "transition_levels": [{"charges": "+2/+1", "above_valence_band_eV": 0.63, "below_conduction_band_eV": 2.03}, {"charges": "+1/0", "above_valence_band_eV": 1.18, "below_conduction_band_eV": 1.47}]}, "ground_state": {"method": "r²SCAN+rVV10", "program": "our DFT code", "energy_above_hull_meV_per_atom": 30, "magnetic_order": "none"}, "notes_on_the_results": {"notes": ["As the Fermi level rises through the gap, the defect's charge goes from +2 to +1, then 0. (+2/+1) lies 0.63 eV above the valence-band top and 2.03 eV below the conduction-band bottom. (+1/0) lies 1.18 eV above the valence-band top and 1.47 eV below the conduction-band bottom. No negative state was found to be stable in the gap.", "Counting from the valence-band top, the study from r²SCAN+rVV10's energies, in the same gap, has (+2/+1) at 0.56 eV; (+1/0) at 1.14 eV.", "At a charge of +2, its 2 nearest Sn (at first 2.06 Å away) move about 0.35 Å outwards. At a charge of +1, with one unpaired electron and 64% of the atoms' spin on two Sn, its 2 nearest Sn (at first 2.06 Å away) move about 0.05 Å inwards. At a charge of 0, its 2 nearest Sn (at first 2.06 Å away) move about 0.15 Å inwards.", "No run was made at a negative charge, since the search stops where PBEsol shows no level of the defect's own for more electrons, so such a state isn't ruled out.", "HSE06 often makes so wide a gap too narrow, by a few tenths of an eV or, in the widest, by over 2 eV, so levels may lie further from one edge or both than is given, and one just inside the true gap may be missed.", "The remaining notes are on the crystal's structure and ground state.", "The crystal's relaxation began in space group P2_1 with 18 atoms in the primitive cell, and ended within 0.03 Å of the higher symmetry of space group P2_1/m."]}, "run_times": {"this_property": ["Our DFT code, r²SCAN single point (18 atoms, 36 k-points): 29 s on 4 vCPUs (AMD EPYC).", "Our DFT code, r²SCAN single point (18 atoms, 150 k-points): 12 s on 16 vCPUs (AMD EPYC).", "Our DFT code, r²SCAN single point with band energies, 2 runs (18 atoms, 36 k-points): 11 s (bands at 47 k-points) and 18 s (bands at 93 k-points) on 16 vCPUs (AMD EPYC).", "Our DFT code, r²SCAN single point with band energies (18 atoms, 36 k-points, bands at 27 k-points): 45 s on 4 vCPUs (AMD EPYC).", "Our DFT code, HSE06 single point with band energies (18 atoms, 36 k-points, bands at 2 k-points): 88 s on 16 vCPUs (AMD EPYC).", "Our DFT code, r²SCAN single point with band energies (18 atoms, 64 k-points, bands at 4 k-points): 38 s on 4 vCPUs (Intel Xeon).", "Our DFT code, r²SCAN DFPT Γ-point phonons, permittivity and Born charges with their ground state (18 atoms, 60 k-points, further k-points of its own for the field's response): 46 s on 16 vCPUs (AMD EPYC).", "pydefect, finite-size charge corrections, 17 runs: 1 to 3 s each on 4 vCPUs, summing to 37 s.", "Its runs, timed or not, include those on the perfect crystal, and the semilocal search for the defect's structures."]}}